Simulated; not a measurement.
{"formula": "PS2F", "space_group": "Pnna", "property": "orbital make-up of the electronic states", "method": {"name": "r²SCAN+rVV10, with Löwdin's projections of the states", "program": "our DFT code", "known_error": "In our tests on 61 crystals, our DFT code and VASP agreed within 0.05 eV on a centre and 1 point on a share nine times in ten, but another choice of orbitals often changes a share by 10 to 60% of itself, and typically moves a centre by 0.1 eV, or by 0.3 for an early metal's d and 0.7 for a metal's p."}, "notes": ["Our DFT code projects the states on free atoms' orbitals, made orthogonal by Löwdin's method, and our own script averages over energy, so counts and shares are approximate.", "A shell's centre is the mean energy of the middle 80% of its filled states, over all its element's atoms, and its marks are the means around their 10% and 90% points. Its count includes its share of the bonds, so a formally empty shell has one too.", "What a shell has below the lowest energy that is counted, as in the 2s bands of N, O and F, is left out, so its count can be short.", "Energies are from the valence-band top, and states are counted down to −12 eV. A shell may have gaps between its marks, so its centre is a mean and needn't be a level. Weight in a distant band can pull a mark far out, and the centre too.", "The shares of the highest filled and the lowest empty state are means over any states that are degenerate with them. Those within 0.3 eV can differ, since a flatter band nearby can outweigh that state.", "The rest of the states lies in shells that aren't named, such as most elements' outer s, or in no orbital, as between the atoms.", "The remaining notes are on the crystal's structure and ground state.", "The gap in r²SCAN+rVV10 is typically 20 to 30% too narrow, by our tests."], "values": {"filled_shells": {"P 3p": {"electrons_per_atom": 1.8, "centre_eV": -5.25, "lower_mark_eV": -8.3, "upper_mark_eV": -1.6}, "S 3p": {"electrons_per_atom": 4.3, "centre_eV": -2.22, "lower_mark_eV": -6.2, "upper_mark_eV": -0.4}, "F 2p": {"electrons_per_atom": 5.4, "centre_eV": -6.21, "lower_mark_eV": -9.1, "upper_mark_eV": -3.6}}, "shares_within_0.3_eV_of_the_valence_band_top_percent": {"S 3p": 92, "P 3p": 2, "F 2p": 2, "the rest": 4}, "shares_within_0.3_eV_of_the_conduction_band_bottom_percent": {"S 3p": 57, "F 2p": 3, "P 3p": 2, "the rest": 39}, "shares_of_the_highest_filled_state_percent": {"S 3p": 93, "F 2p": 1, "P 3p": 1, "the rest": 5}, "shares_of_the_lowest_empty_state_percent": {"S 3p": 58, "F 2p": 2, "the rest": 39}}, "structure": {"cell": {"a": 5.874, "b": 6.313, "c": 9.114}, "sites": [["P", "4c", 0.25, 0, 0.0492], ["S", "8e", 0.0529, 0.2242, 0.9507], ["F", "4c", 0.25, 0, 0.2233]], "relaxed_in": "r²SCAN+rVV10", "starting_structure": "a calculated one from the Alexandria database"}, "ground_state": {"method": "r²SCAN+rVV10", "program": "our DFT code", "energy_above_hull_meV_per_atom": 112, "magnetic_order": "none"}, "notes_on_the_results": {"notes": ["The remaining notes are on the crystal's structure and ground state.", "The crystal's relaxation began in space group P2_1/c with 16 atoms in the primitive cell, and ended within 0.03 Å of the higher symmetry of space group Pnna."]}, "run_times": {"this_property": ["Our DFT code, r²SCAN+rVV10 single point with density of states (16 atoms, 60 k-points, 540-point k-mesh for the density of states): 29 s on 16 vCPUs (AMD EPYC)."]}}